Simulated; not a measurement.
{"formula": "Si3N4", "space_group": "P31c", "property": "a dopant's or impurity's charge states, levels and formation energy", "of": {"defect": "C on N's site", "site": ["N", "2a", 0, 0, 0.2929]}, "series": ["Guests on N's site in Si3N4 (P31c)", "C on N's site in different crystals"], "results": {"r²SCAN": {"method": {"name": "r²SCAN supercell at one k-point, searched from several starting structures in PBEsol, corrected for its size, and set against HSE06's band edges, with the energies of the states that are stable or nearly so from a larger supercell of 168 atoms", "program": "VASP 6.6.1 for the supercells and the alignment of the band edges, and our DFT code for the host's permittivities, gap in HSE06 and competing phases, with our own scripts for the search, the relaxations and the size correction", "known_error": "As it's run here, 23 levels of single acceptors were 0.20 eV from measured ones on average, or 48% of their mean depth, and mostly too deep. It gave no value for 1 more, which may be the harder ones. The tests of the method as it's run here weren't blind: the calculation, and our rules for which values count, were refined after results on those cases had been seen, though nothing was fitted to them. With earlier builds and no larger supercell, a blind test missed our pass mark on 15 acceptors, whose depths were 0.20 eV from measured ones on average (75% of the mean depth), and mostly too large. Formation energies were checked only for 8 interstitial 3d metals in Si, and were 0.43 eV (16%) from measured ones on average, and mostly too low.", "formation_energies": "They are VASP's, all lowered by 0.11 eV, which is our DFT code's difference from it on single points at a charge of −1, each with its own elements. That is because VASP's PAW files here are lighter."}, "values": {"host_band_gap_in_HSE06_eV": 6.13, "stable_charges": [1, 0, -1], "transition_levels": [{"charges": "+1/0", "above_valence_band_eV": 1.29, "below_conduction_band_eV": 4.84}, {"charges": "0/-1", "above_valence_band_eV": 2.74, "below_conduction_band_eV": 3.39}], "formation_energy_with_fermi_level_at_valence_band_top_eV": {"+1": 0.32, "0": 1.61, "-1": 4.35}, "formation_energy_with_fermi_level_in_mid_gap_eV": 1.28, "growth_for_these_energies": {"favours_the_defect": "most", "chemical_potentials_from_elements_at_0_K_eV": {"C": 0.0, "N": -1.78}, "in_equilibrium_with": ["elemental C", "solid SiC from the Materials Project"]}, "unpaired_electrons": {"+1": 0, "0": 1, "-1": 0}, "capture_of_a_carrier": {"charge_before": 0, "captures": "electron", "zero_phonon_line_eV": 3.4, "relaxation_energy_eV": 0.82, "mean_phonon_energy_meV": 92, "huang_rhys_factor": 8.9, "classical_barrier_to_nonradiative_capture_eV": 2.02, "emission_peak_if_radiative_eV": 2.58, "emission_width_at_300_K_eV": 0.66}}, "bader_charges": {"method": "Bader's partition of r²SCAN's density in our DFT code, on VASP's structures and spins, in units of e. They are usually much smaller than formal charges.", "by_the_cell's_charge": {"+1": {"guest": -1.87, "atom_that_it_replaces": -2.42, "nearest_neighbours": [{"element": "Si", "count": 3, "mean_charge": 3.15, "in_the_perfect_crystal": 3.22}, {"element": "N", "count": 1, "mean_charge": -1.96, "in_the_perfect_crystal": -2.42}]}, "0": {"guest": -2.37, "atom_that_it_replaces": -2.42, "nearest_neighbours": [{"element": "Si", "count": 3, "mean_charge": 3.17, "in_the_perfect_crystal": 3.22}]}, "−1": {"guest": -2.93, "atom_that_it_replaces": -2.42, "nearest_neighbours": [{"element": "Si", "count": 3, "mean_charge": 3.15, "in_the_perfect_crystal": 3.22}]}}}, "second_code": {"method": "Our DFT code repeated the stable states in r²SCAN as single points on VASP's structures and spins, with its own PAW files and its own energies of the elements. It then searched each for a lower electronic state, with the spin free and the atoms held. The structures, the band edges, any change in a larger supercell and any hydrogen-like estimate are taken from the first calculation, so those aren't checked.", "levels_above_valence_band": {"(+1/0)": {"VASP_eV": 1.29, "dft_eV": 1.34, "difference_as_percent_of_the_gap": 0.8}, "(0/−1)": {"VASP_eV": 2.74, "dft_eV": 2.71, "difference_as_percent_of_the_gap": -0.5}}, "formation_energy_from_the_elements_in_mid_gap": {"VASP_eV": 3.18, "dft_eV": 3.07, "difference_as_percent": -3.4}, "search_by_charge": {"+1": "It found no state more than 0.05 eV lower.", "0": "It found no state more than 0.05 eV lower.", "−1": "It found no state more than 0.05 eV lower."}}, "g0w0": {"method": "Our DFT code ran G₀W₀ from r²SCAN, without spin–orbit coupling, on the host's own cell, with a k-mesh of 3×2×2, and on the defect's closed shells, with the supercell's 84 sites and one k-point. A closed shell's quasiparticle gives the level with the atoms held, and our own code corrects that for the cell's size, taking its charge as a point. VASP's energy of the relaxation that follows is added where an electron leaves, and subtracted where one arrives. A level that takes several electrons at once is the mean of its steps. These levels weren't converged in the cell's size or checked against measurements, and a d or f level can depend strongly on the functional from which G₀W₀ starts.", "host's_gap_eV": 6.94, "levels": {"(+1/0)": {"r²SCAN's_level_as_percent_of_HSE06's_gap": 21, "G₀W₀'s_level_above_its_valence_band_eV": 1.73, "as_percent_of_its_gap": 25, "steps": [{"from_charge": 1, "to_charge": 0, "G₀W₀'s_level_with_the_atoms_held_eV": 5.32, "r²SCAN's_relaxation_energy_eV": 3.5, "change_in_a_larger_supercell_eV": -0.09}]}, "(0/−1)": {"r²SCAN's_level_as_percent_of_HSE06's_gap": 45, "G₀W₀'s_level_above_its_valence_band_eV": 2.91, "as_percent_of_its_gap": 42, "steps": [{"from_charge": -1, "to_charge": 0, "G₀W₀'s_level_with_the_atoms_held_eV": 2.13, "r²SCAN's_relaxation_energy_eV": 0.78}]}}}}, "HSE06": {"method": {"name": "HSE06 supercell at one k-point, with the atoms relaxed from where r²SCAN left them after a search in PBEsol, and corrected for its size, with r²SCAN's changes of energy in a larger supercell of 168 atoms", "program": "Our DFT code, after the semilocal runs in VASP 6.6.1, with our own scripts for the search, the relaxations and the size correction", "known_error": "As it's run here, 22 levels of single acceptors were 0.12 eV from measured ones on average, or 29% of their mean depth. It gave no value for 2 more, which may be the harder ones. The tests of the method as it's run here weren't blind: the calculation, and our rules for which values count, were refined after results on those cases had been seen, though nothing was fitted to them."}, "values": {"host_band_gap_eV": 6.13, "stable_charges": [1, 0, -1], "transition_levels": [{"charges": "+1/0", "above_valence_band_eV": 1.47, "below_conduction_band_eV": 4.66}, {"charges": "0/-1", "above_valence_band_eV": 2.54, "below_conduction_band_eV": 3.59}]}}, "DD-RSH-CAM": {"method": {"name": "DD-RSH-CAM supercell at one k-point, with the atoms relaxed from where r²SCAN left them after a search in PBEsol, and corrected for its size, with r²SCAN's changes of energy in a larger supercell of 168 atoms", "program": "Our DFT code, after the semilocal runs in VASP 6.6.1, with our own scripts for the search, the relaxations and the size correction", "known_error": "As it's run here, 20 levels of single acceptors were 0.53 eV from measured ones on average, or 122% of their mean depth, and mostly too deep. We count that as a miss. It gave no value for 4 more, which may be the harder ones. The tests of the method as it's run here weren't blind: the calculation, and our rules for which values count, were refined after results on those cases had been seen, though nothing was fitted to them."}, "values": {"host_band_gap_eV": 7.26, "stable_charges": [1, 0, -1], "transition_levels": [{"charges": "+1/0", "above_valence_band_eV": 2.03, "below_conduction_band_eV": 5.23}, {"charges": "0/-1", "above_valence_band_eV": 3.29, "below_conduction_band_eV": 3.97}], "capture_of_a_carrier": {"charge_before": 0, "captures": "electron", "zero_phonon_line_eV": 3.97, "relaxation_energy_eV": 0.9, "mean_phonon_energy_meV": 95, "huang_rhys_factor": 9.5, "classical_barrier_to_nonradiative_capture_eV": 2.61, "emission_peak_if_radiative_eV": 3.07, "emission_width_at_300_K_eV": 0.71}}}}, "formation_energy_from_the_elements_in_mid_gap": {"about": "The guest comes from its element at 0 K, and any atom that it replaces returns to its own, so no compound limits their chemical potentials. The Fermi level is in the middle of HSE06's gap, and each method has its own lowest charge there. The elements have r²SCAN's structures and magnetic orders in each method, but for weak moments and moves worth under 0.05 eV, and any change that r²SCAN found in a larger supercell is added in each. Unless it's noted otherwise, the r²SCAN and rev-vdW-DF2 values are VASP's, shifted by our DFT code's difference from it on single points in r²SCAN. The HSE06 value comes from the same code and supercells as its levels, with no dispersion forces. The rev-vdW-DF2 value comes from single points in VASP on r²SCAN's structures and spins, at each charge within 0.5 eV of the lowest in r²SCAN. HSE06's and rev-vdW-DF2's formation energies haven't been checked against measurements.", "r²SCAN": {"program": "VASP, shifted towards our DFT code", "charge": -1, "energy_eV": 3.07}, "HSE06": {"program": "our DFT code", "charge": -1, "energy_eV": 2.9, "by_charge_with_fermi_level_at_valence_band_top_eV": {"+1": 1.96, "0": 3.43, "−1": 5.97}}, "rev-vdW-DF2": {"program": "VASP, shifted towards our DFT code", "charge": -1, "energy_eV": 2.9}, "agreement": {"on_the_sign": "they agree", "spread_eV": 0.17, "spread_as_percent_of_the_mean_size": 6}}, "explaining_quantities": {"about": "These are for the first supercell, and the charges that came out stable, except those whose energy is only an estimate. Each functional relaxes from the last one's structure, and stops once it's predicted to gain under 8 meV more (16 in r²SCAN, after its first step), so distances may be a few hundredths of an Å off its own minimum, or still the last one's. One k-point can split bonds that should be equal, by as much as 6% for a soft centre in a narrow gap, and so a splitting of that size doesn't show a real distortion. A guest's move off its site may be false too. Orbitals are Kohn–Sham ones at the supercell's one k-point, which misses the band edges, and count from that functional's own valence-band top with no correction for the cell's charge, so they aren't transition levels. The nearest atoms needn't all be bonded.", "host_band_edges_on_r²SCAN's_structure_with_the_mean_potentials_aligned": {"r²SCAN": {"valence_band_top_eV": 0.0, "conduction_band_bottom_eV": 5.33}, "HSE06": {"valence_band_top_eV": -0.71, "conduction_band_bottom_eV": 5.42}}, "host_static_permittivity_in_r²SCAN_principal_values": [7.6, 7.8, 7.8], "r²SCAN": {"moments_and_shares": "within VASP's atomic spheres", "nearest_atoms_of_the_replaced_atom_Å": {"Si": [1.73, 1.73, 1.73]}, "by_charge": {"+1": {"nearest_atoms_Å": {"N": [1.65], "Si": [1.9, 1.9, 1.9]}, "guest_off_its_site_Å": 0.59, "largest_move_of_a_host_atom_Å": 0.57, "the_cell's_moment_μB": 0, "highest_filled_orbital": {"eV": -0.4, "percent_on_the_guest": 0}, "lowest_empty_orbital": {"eV": 3.99, "percent_on_the_guest": 29}}, "0": {"no_atom_moved_in_this_functional": true, "nearest_atoms_Å": {"Si": [1.8, 1.8, 1.8]}, "guest_off_its_site_Å": 0.02, "largest_move_of_a_host_atom_Å": 0.09, "the_cell's_moment_μB": 1, "moment_on_the_guest_μB": 0.39, "highest_filled_orbital": {"eV": 0.29, "percent_on_the_guest": 39}, "lowest_empty_orbital": {"eV": 2.19, "percent_on_the_guest": 54}}, "-1": {"no_atom_moved_in_this_functional": true, "nearest_atoms_Å": {"Si": [1.74, 1.74, 1.74]}, "guest_off_its_site_Å": 0.01, "largest_move_of_a_host_atom_Å": 0.07, "the_cell's_moment_μB": 0, "highest_filled_orbital": {"eV": 1.57, "percent_on_the_guest": 53}, "lowest_empty_orbital": {"eV": 5.6, "percent_on_the_guest": 0}}}}, "HSE06": {"moments_and_shares": "Hirshfeld's and Voronoi's, in our DFT code", "nearest_atoms_of_the_replaced_atom_Å": {"Si": [1.73, 1.73, 1.73]}, "by_charge": {"+1": {"nearest_atoms_Å": {"N": [1.65], "Si": [1.9, 1.9, 1.9]}, "guest_off_its_site_Å": 0.6, "largest_move_of_a_host_atom_Å": 0.56, "the_cell's_moment_μB": 0, "highest_filled_orbital": {"eV": -0.41, "percent_on_the_guest": 0}, "lowest_empty_orbital": {"eV": 4.99, "percent_on_the_guest": 24}}, "0": {"nearest_atoms_Å": {"Si": [1.81, 1.81, 1.81]}, "guest_off_its_site_Å": 0.02, "largest_move_of_a_host_atom_Å": 0.09, "the_cell's_moment_μB": 1, "moment_on_the_guest_μB": 0.55, "highest_filled_orbital": {"eV": 0.45, "percent_on_the_guest": 44}, "lowest_empty_orbital": {"eV": 3.18, "percent_on_the_guest": 55}}, "-1": {"no_atom_moved_in_this_functional": true, "nearest_atoms_Å": {"Si": [1.74, 1.74, 1.74]}, "guest_off_its_site_Å": 0.01, "largest_move_of_a_host_atom_Å": 0.07, "the_cell's_moment_μB": 0, "highest_filled_orbital": {"eV": 1.65, "percent_on_the_guest": 53}, "lowest_empty_orbital": {"eV": 6.4, "percent_on_the_guest": 2}}}}, "DD-RSH-CAM": {"moments_and_shares": "Hirshfeld's and Voronoi's, in our DFT code", "nearest_atoms_of_the_replaced_atom_Å": {"Si": [1.73, 1.73, 1.73]}, "by_charge": {"+1": {"nearest_atoms_Å": {"N": [1.65], "Si": [1.91, 1.91, 1.91]}, "guest_off_its_site_Å": 0.6, "largest_move_of_a_host_atom_Å": 0.56, "the_cell's_moment_μB": 0, "highest_filled_orbital": {"eV": -0.42, "percent_on_the_guest": 0}, "lowest_empty_orbital": {"eV": 6.13, "percent_on_the_guest": 23}}, "0": {"nearest_atoms_Å": {"Si": [1.81, 1.81, 1.81]}, "guest_off_its_site_Å": 0.01, "largest_move_of_a_host_atom_Å": 0.09, "the_cell's_moment_μB": 1, "moment_on_the_guest_μB": 0.57, "highest_filled_orbital": {"eV": 0.43, "percent_on_the_guest": 44}, "lowest_empty_orbital": {"eV": 4.4, "percent_on_the_guest": 54}}, "-1": {"nearest_atoms_Å": {"Si": [1.74, 1.74, 1.74]}, "guest_off_its_site_Å": 0.01, "largest_move_of_a_host_atom_Å": 0.07, "the_cell's_moment_μB": 0, "highest_filled_orbital": {"eV": 1.9, "percent_on_the_guest": 54}, "lowest_empty_orbital": {"eV": 7.54, "percent_on_the_guest": 2}}}}}, "structure": {"host": {"relaxed_in": "r²SCAN", "relaxed_by": "our DFT code", "cell": {"a": 7.753, "c": 5.62}, "sites": [["Si", "6c", 0.082, 0.5124, 0], ["Si", "6c", 0.0863, 0.8328, 0.2922], ["N", "2a", 0, 0, 0.2929], ["N", "2b", "1/3", "2/3", 0.9444], ["N", "6c", 0.0034, 0.6852, 0.0387], ["N", "6c", 0.0456, 0.3902, 0.2727]], "starting_structure": "a calculated one from the Materials Project"}, "defect_in_r²SCAN": {"supercell_vectors_Å": [[3.876, -6.714, 5.62], [-7.753, 0.0, 5.62], [-3.876, -6.714, -5.62]], "the_16_nearest_atoms_from_the_guest_by_charge_Å": {"+1": [["N", 0.0, 0.0, 1.65], ["Si", 0.29, 1.81, -0.52], ["Si", 1.42, -1.16, -0.51], ["Si", -1.71, -0.65, -0.51], ["N", -2.58, -0.02, 0.82], ["N", 1.27, 2.25, 0.81], ["N", 1.31, -2.22, 0.82], ["Si", -1.71, 0.6, 2.14], ["Si", 1.38, 1.18, 2.14], ["Si", 0.33, -1.78, 2.14], ["N", -1.74, -2.37, -0.71], ["N", 2.92, -0.32, -0.71], ["N", -1.19, 2.69, -0.71], ["N", 1.19, 2.15, -1.97], ["N", -2.45, -0.05, -1.97], ["N", 1.27, -2.1, -1.97]], "0": [["Si", 1.38, -1.15, -0.01], ["Si", 0.31, 1.77, -0.01], ["Si", -1.69, -0.62, -0.01], ["N", 0.0, 0.0, 2.7], ["N", 0.0, 0.0, -2.74], ["N", -2.5, 0.0, 1.37], ["N", 1.25, 2.17, 1.37], ["N", 1.26, -2.17, 1.37], ["N", 1.28, -2.14, -1.44], ["N", 1.22, 2.18, -1.44], ["N", -2.49, -0.03, -1.44], ["N", -1.16, 2.7, -0.13], ["N", -1.75, -2.35, -0.13], ["N", 2.91, -0.34, -0.13], ["Si", -1.64, 0.58, 2.76], ["Si", 0.32, -1.71, 2.76]], "-1": [["Si", -1.63, -0.59, -0.01], ["Si", 1.33, -1.12, -0.01], ["Si", 0.31, 1.71, -0.01], ["N", 0.0, 0.0, 2.84], ["N", -2.5, -0.01, 1.38], ["N", 1.24, 2.17, 1.38], ["N", 1.26, -2.16, 1.38], ["N", 0.0, 0.0, -2.87], ["N", -2.49, -0.03, -1.44], ["N", 1.28, -2.14, -1.44], ["N", 1.22, 2.18, -1.44], ["N", -1.76, -2.34, -0.12], ["N", -1.15, 2.69, -0.12], ["N", 2.91, -0.35, -0.12], ["Si", -1.63, 0.56, 2.77], ["Si", 0.33, -1.69, 2.77]]}}}, "notes": {"on all the methods": ["Charges from +1 to −1 were calculated, in a supercell of 84 atoms whose images lie 9.6 Å apart. There, at one mean-value k-point, away from Γ, VASP relaxed 75 defect structures with PBEsol, and then, with r²SCAN, the best at each charge that the defect held. A relaxation stops, often at its first step in the second functional, once it is predicted to gain under 4 meV more in the first or 8 meV in the second (16 after its first step), and that gain is counted. One that runs out of steps may have up to 50 meV left. The size correction (after Kumagai and Oba) uses a static permittivity of 7.6 to 7.8 by axis. Of the structures in PBEsol, 20 began from random distortions on the reported site, at charges of +1, 0 and −1. Where PBEsol left other forms near the best there, the lowest few were relaxed in r²SCAN too. Last, three in PBEsol began from the best structure of a nearby charge. That stage found no clearly lower state that is counted. Each of three sites of N had its own search through the charges. The numbers here are for the site N1, on which the defect costs least in r²SCAN, to within 0.05 eV, at a charge of 0. Of the four sites that N has, only three were calculated.", "The levels on the other sites are only for information, and are from r²SCAN's energies in the first supercell, counted from HSE06's valence-band top. On N4 it costs 0.16 eV less in mid-gap, and has (+1/0) at 0.12 eV; (0/−1) at 2.29 eV. On N3 it costs 0.04 eV less in mid-gap, and has (+1/0) at 0.18 eV; (0/−1) at 2.27 eV.", "Only the nearest neighbours are listed, so longer bonds may be left out.", "An element's sites are numbered in the order in which the structure lists them.", "Every value leaves out spin–orbit coupling, which in r²SCAN hardly changes the host's gap.", "The host was relaxed with its symmetry kept. On a coarser k-mesh that both codes took, VASP's gap with the supercell's PAW files differs from our DFT code's in HSE06 by +0.006 eV (+0.1%), and in DD-RSH-CAM by +0.043 eV (+0.6%). The conduction-band bottom is set by our DFT code's gap, so depths below it from VASP's cells would change by as much against VASP's own.", "DD-RSH-CAM's share of exact exchange comes from the electronic permittivity in r²SCAN, and wasn't made self-consistent. Fitted to the screening in the random-phase approximation on r²SCAN's bands, its inverse range is 1.46 Å⁻¹.", "The search can still miss a lower structure. In 91 settled defects of a random sample, twelve further random starting structures at each charge that they held lowered the least energy at some Fermi level by over 0.1 eV in 11, in r²SCAN's first supercell. The median of those falls was 0.4 eV (17% of the gap), and the largest 1.9 eV. Counting unstable charges too, 27 of 424 states fell by over 0.1 eV. This record's values include no such further random structures.", "To scale any error here, 0.1 eV is 1.6% of this crystal's gap in HSE06. The tests and other runs of ours that the methods' notes cite mostly used earlier builds of the programs."], "on r²SCAN": ["Aligned by the mean electrostatic potential, HSE06's valence-band top lies 0.71 eV below r²SCAN's, and its conduction-band bottom 0.09 eV above r²SCAN's, whose gap is 5.33 eV with the supercell's settings. Unless it is said below, a deep level stays put while those edges move, so its depth changes by that edge's shift.", "With r²SCAN, VASP also relaxed the states that are stable or nearly so in a larger supercell, of 168 atoms whose images lie 13.4 Å apart, and corrected them likewise. That changed their energies by +0.11 eV at +1, +0.01 eV at 0 and +0.01 eV at −1. The results include those changes, while the structures and the relaxation that follows a capture are the first cell's. Any other charge takes the change of the nearest one that was repeated. Counting from the valence-band top, the first cell alone gave (+1/0) at 1.39 eV; (0/−1) at 2.74 eV.", "At a charge of −1, it has 3 Si at 1.74 Å, where N had 3 Si at 1.73 Å. At a charge of 0, with one unpaired electron and 61% of the atoms' spin on one C, it has 3 Si at 1.80 Å, where N had 3 Si at 1.73 Å. At a charge of +1, it has 1 N at 1.65 Å and 3 Si at 1.90 Å, where N had 3 Si at 1.73 Å, and lies 0.6 Å off the site.", "At a charge of 0 the defect can capture an electron from the conduction-band bottom, which frees 3.40 eV. The atoms then move, by 1.0 amu^½ Å in mass-weighted distance, and give 0.82 eV to phonons, so the emission peaks at 2.58 eV. Of that relaxation, 0.24 eV is the correction for the cell's size, mostly for the ions' polarisation beyond it. The motion and its forces are only those within the cell. By the forces that set off that motion, the phonons' mean energy is 92 meV, and so the Huang–Rhys factor is 8.9. That makes the band 0.65 eV wide at half its height in the cold, and 0.66 eV at 300 K. The two states' parabolas cross 2.0 eV up, which is the classical barrier to capture without light. Any error in HSE06's gap passes into these energies. Stiff modes rule the phonons' mean energy, so the Huang–Rhys factor is a lower bound. The electron is taken from its band's edge, though by this method it first traps itself in this crystal, by 0.35 eV, which would lower the zero-phonon line by as much. In our tests of an earlier version of this method in GaN, emission peaks were 0.15 to 0.9 eV too low, or 4 to 26% of its gap.", "N₂ is taken as no richer than at 1000 K and 1 bar, and all else is at 0 K. With the Fermi level less than 1.78 eV below the conduction-band bottom its energy is below zero, so it would form until it had pushed the Fermi level back.", "HSE06 often makes so wide a gap too narrow, by a few tenths of an eV or, in the widest, by over 2 eV, so levels may lie further from one edge or both than is given, and one just inside the true gap may be missed. The edges' error also passes into the formation energies of charged states, and of those with a shallow or localised carrier.", "The chemical potentials rest on energies at 0 K in r²SCAN, by our DFT code, of the elements, the host and any competing phases, each relaxed within its symmetry and searched for lower magnetic states in small cells. Those phases were picked from lists of known and predicted crystals by earlier calculations and learned potentials' estimates, so one may have been missed. Unmeasured cells that seem to be only the host with a little of the guest weren't counted."], "on HSE06": ["Our DFT code then relaxed the perfect cell and three of the defect's structures in HSE06, on the same lattice. The perfect cell's atoms moved by up to 0.01 Å, which gained 0.01 eV, and the defect's structures were given the same moves beforehand. The valence-band top and the gap of 6.13 eV are HSE06's by our DFT code for the crystal's own cell, whose atoms were relaxed likewise, but on a k-mesh and with its symmetry kept. That hardly changed the gap.", "At each structure's end our DFT code searched for a lower electronic state, with the net spin free. The atoms were held in that search, so it can miss a state that is lower only once they have moved. For the states that count it found none more than 0.03 eV lower.", "With r²SCAN, VASP also relaxed the states that are stable or nearly so in a larger supercell, of 168 atoms whose images lie 13.4 Å apart, and corrected them likewise. That changed their energies by +0.11 eV at +1, +0.01 eV at 0 and +0.01 eV at −1. HSE06 wasn't run in that cell, and its energies at those charges are given the same changes. Any other charge takes the change of the nearest one that was repeated.", "Counting from the valence-band top, the study from r²SCAN's energies, in the same gap, has (+1/0) at 1.30 eV; (0/−1) at 2.74 eV.", "At a charge of −1, it has 3 Si at 1.74 Å, where N had 3 Si at 1.73 Å. At a charge of 0, with one unpaired electron and 56% of the atoms' spin on one C, it has 3 Si at 1.81 Å, where N had 3 Si at 1.73 Å. At a charge of +1, it has 1 N at 1.65 Å and 3 Si at 1.90 Å, where N had 3 Si at 1.73 Å, and lies 0.6 Å off the site.", "The defect's own relaxation in HSE06 gained 0.00 eV at +1, 0.01 eV at 0 and 0.00 eV at −1.", "Of that relaxation, 0.25 eV is the correction for the cell's size, mostly for the ions' polarisation beyond it. The motion and its forces are only those within the cell. By the forces that set off that motion, the phonons' mean energy is 93 meV, and so the Huang–Rhys factor is 10. That makes the band 0.70 eV wide at half its height in the cold, and 0.72 eV at 300 K. The two states' parabolas cross 1.9 eV up, which is the classical barrier to capture without light. Any error in HSE06's gap passes into these energies. Stiff modes rule the phonons' mean energy, so the Huang–Rhys factor is a lower bound. This hybrid's light, as it's calculated here, wasn't checked against measurement.", "HSE06 often makes so wide a gap too narrow, by a few tenths of an eV or, in the widest, by over 2 eV, so levels may lie further from one edge or both than is given, and one just inside the true gap may be missed."], "on DD-RSH-CAM": ["Our DFT code then relaxed the perfect cell and three of the defect's structures in DD-RSH-CAM, on the same lattice. The perfect cell's atoms moved by up to 0.02 Å, which gained 0.04 eV, and the defect's structures were given the same moves beforehand. The valence-band top and the gap of 7.26 eV are DD-RSH-CAM's by our DFT code for the crystal's own cell, whose atoms were relaxed likewise, but on a k-mesh and with its symmetry kept. That widened the gap by 0.02 eV. DD-RSH-CAM's share of exact exchange falls from 100% at short range to 25% at long range, which is the inverse of the crystal's electronic permittivity, and is half way between at 0.3 Å.", "At each structure's end our DFT code searched for a lower electronic state, with the net spin free. The atoms were held in that search, so it can miss a state that is lower only once they have moved. For the states that count it found none more than 0.03 eV lower.", "With r²SCAN, VASP also relaxed the states that are stable or nearly so in a larger supercell, of 168 atoms whose images lie 13.4 Å apart, and corrected them likewise. That changed their energies by +0.11 eV at +1, +0.01 eV at 0 and +0.01 eV at −1. DD-RSH-CAM wasn't run in that cell, and its energies at those charges are given the same changes. Any other charge takes the change of the nearest one that was repeated.", "As the Fermi level rises through the gap, the defect's charge goes from +1 to 0, then −1. (+1/0) lies 2.03 eV above the valence-band top and 5.23 eV below the conduction-band bottom. (0/−1) lies 3.29 eV above the valence-band top and 3.97 eV below the conduction-band bottom.", "Counting from the valence-band top, the study from r²SCAN's energies, in HSE06's gap of 6.1 eV, has (+1/0) at 1.30 eV; (0/−1) at 2.74 eV. That puts (+1/0) 4.84 eV and (0/−1) 3.40 eV below HSE06's conduction-band bottom.", "At a charge of −1, it has 3 Si at 1.74 Å, where N had 3 Si at 1.73 Å. At a charge of 0, with one unpaired electron and 57% of the atoms' spin on one C, it has 3 Si at 1.81 Å, where N had 3 Si at 1.73 Å. At a charge of +1, it has 1 N at 1.65 Å and 3 Si at 1.91 Å, where N had 3 Si at 1.73 Å, and lies 0.6 Å off the site.", "The defect's own relaxation in DD-RSH-CAM gained 0.01 eV at +1, 0.02 eV at 0 and 0.01 eV at −1.", "At a charge of 0 the defect can capture an electron from the conduction-band bottom, which frees 3.97 eV. The atoms then move, by 1.0 amu^½ Å in mass-weighted distance, and give 0.90 eV to phonons, so the emission peaks at 3.07 eV. Of that relaxation, 0.25 eV is the correction for the cell's size, mostly for the ions' polarisation beyond it. The motion and its forces are only those within the cell. By the forces that set off that motion, the phonons' mean energy is 95 meV, and so the Huang–Rhys factor is 9.5. That makes the band 0.69 eV wide at half its height in the cold, and 0.71 eV at 300 K. The two states' parabolas cross 2.6 eV up, which is the classical barrier to capture without light. Any error in DD-RSH-CAM's gap passes into these energies. Stiff modes rule the phonons' mean energy, so the Huang–Rhys factor is a lower bound. This hybrid's light, as it's calculated here, wasn't checked against measurement."]}, "run_times": ["HSE06 single point, with a search for lower states, in our DFT code, 2 runs (84 atoms): 182 to 246 s each on 8 vCPUs (AMD EPYC, Intel Xeon).", "HSE06 relaxation, with a search for lower states, in our DFT code, 4 runs (84 atoms): 9 to 13 s each on one H200.", "HSE06 band edges of the host in our DFT code (28 atoms): 16 s on 16 vCPUs (AMD EPYC).", "HSE06 relaxation of the host's own cell in our DFT code (28 atoms): 45 s on 8 vCPUs (AMD EPYC).", "HSE06 band edges of the host in our DFT code (28 atoms): 135 s on 8 vCPUs (Intel Xeon).", "DD-RSH-CAM single point, with a search for lower states, in our DFT code, 2 runs (84 atoms): 237 to 328 s each on 8 vCPUs (AMD EPYC, Intel Xeon).", "DD-RSH-CAM relaxation, with a search for lower states, in our DFT code, 4 runs (84 atoms): 12 to 19 s each on one H200.", "DD-RSH-CAM band edges of the host in our DFT code (28 atoms): 34 s on 16 vCPUs (AMD EPYC).", "DD-RSH-CAM relaxation of the host's own cell in our DFT code (28 atoms): 90 s on 8 vCPUs (AMD EPYC).", "DD-RSH-CAM band edges of the host in our DFT code (28 atoms): 92 s on 8 vCPUs (AMD EPYC).", "HSE06 single point of a reference in our DFT code, 2 runs (2 to 4 atoms): 8 to 26 s each on 8 vCPUs (AMD EPYC).", "r²SCAN single point, with a search for lower states, in our DFT code, 4 runs (84 atoms): 26 to 34 s each on 8 vCPUs (AMD EPYC).", "r²SCAN single point of a reference in our DFT code, 2 runs (2 to 4 atoms): 3 to 4 s each on 8 vCPUs (AMD EPYC).", "G₀W₀ of the host in our DFT code (28 atoms): 11 s on 16 vCPUs (AMD EPYC).", "G₀W₀ of a doped supercell in our DFT code, 2 runs (84 atoms): 49 to 50 s each on 16 vCPUs (Intel Xeon)."]}